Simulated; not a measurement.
{"formula": "Cs2Cd2F7", "space_group": "C2/m", "property": "relaxed structure and formation energy", "method": {"name": "r²SCAN", "program": "dft", "known_error": "On oxides and halides in our tests, it missed measured formation enthalpies by 0.07 eV per atom and volumes by 1% on average. Its competing phases and elements may have used any of our builds. Put on one zero, their energies agreed within 0.13 meV per atom in nine of ten, but about one magnetic run in fifty ended in another state."}, "notes": ["A learned potential took the relaxation's first steps, and DFT finished it. No distortion of lower symmetry was looked for, except any that an order of spins or orbitals brings, so the crystal may be unstable against one.", "The hull is built from a list of measured and predicted phases of these elements, in the same method. Most of those were relaxed by a learned potential and then loosely by DFT, which in a few left the potential's cell as it was.", "A label such as F1 counts that element's sites, in the structure's order.", "The formation energy is relative to bcc Cs, hcp Cd and F₂ molecules.", "Our list of phases has no other structure of this formula, so none was compared.", "r²SCAN can give a metal moments that are too large, or that the real one lacks, and can choose the wrong order."], "caution": "Some of these results are doubtful; see the notes after them.", "values": {"formation_energy_eV_per_atom": -2.42, "energy_above_hull_meV_per_atom": 69, "cohesive_energy_eV_per_atom": 3.3, "band_gap_eV": 0.0, "states_at_fermi_level_per_eV_per_atom": 0.27, "unenhanced_sommerfeld_coefficient_mJ_per_K2_per_mol_of_atoms": 0.63, "density_g_per_cm3": 4.74, "volume_Å3_per_atom": 19.85, "magnetic_order": "ferromagnetic", "kind_of_order_is_decided_in_this_method": false, "net_moment_μB_per_formula_unit": 1.0, "dimensions_of_bonding": 3, "is_polar": false, "nearest_neighbours_Å": {"Cd–F": 2.07, "Cs–F": 2.96}, "neighbours": {"Cs": "10 F at 2.96 to 3.63 Å", "Cd": "6 F (2 at 2.07, 1 at 2.19 and 3 at 2.27 Å) [CdF₆ octahedron, angles 80 to 100°]", "F1": "2 Cd at 2.19 Å (180° apart) and 4 Cs at 3.41 Å", "F2": "3 Cd at 2.27 Å and 2 Cs at 3.63 Å", "F3": "1 Cd at 2.07 Å and 3 Cs (1 at 2.96 and 2 at 3.06 Å)"}, "shortest_distances_of_other_pairs_Å": {"Cd–Cd": 3.45}, "lowest_mixture_of_other_formulas": [{"formula": "CsCdF3", "space_group": "Pm-3m", "share_of_atoms": 0.682, "formation_energy_eV_per_atom": -2.729, "structure_is_from": "the Materials Project"}, {"formula": "CsF3", "space_group": "R-3m", "share_of_atoms": 0.182, "formation_energy_eV_per_atom": -1.58, "structure_is_from": "our own calculations"}, {"formula": "CdF2", "space_group": "Fm-3m", "share_of_atoms": 0.136, "formation_energy_eV_per_atom": -2.495, "structure_is_from": "the Materials Project"}], "energy_above_that_mixture_meV_per_atom": 69}, "structure": {"cell": {"a": 7.391, "b": 13.901, "c": 4.474, "beta": 108.17}, "sites": [["Cs", "4g", 0, 0.1848, 0], ["Cd", "4i", 0.3115, 0, 0.6554], ["F", "2c", 0, 0, 0.5], ["F", "4i", 0.3657, 0, 0.1833], ["F", "8j", 0.211, 0.3515, 0.3513]], "relaxed_in": "r²SCAN", "before_relaxation": {"source": "a calculated one from the Alexandria database", "space_group": "C2/m", "cell": {"a": 7.637, "b": 14.225, "c": 4.496, "beta": 107.74}, "sites": [["Cs", "4g", 0, 0.1905, 0], ["Cd", "4i", 0.3079, 0, 0.6545], ["F", "2c", 0, 0, 0.5], ["F", "4i", 0.3718, 0, 0.1873], ["F", "8j", 0.2185, 0.352, 0.3516]]}}, "notes_on_the_results": {"notes": ["The states at the Fermi level are averaged over about 0.1 eV. Its bands overlap so little that this average may be what gives it most of them, so they and the Sommerfeld coefficient are only rough.", "Through its 6 F, Cd shares edges with 2 Cd, and corners with 3 Cd (Cd–F–Cd 161 to 180°). That count leaves out Cs.", "The relaxed crystal is itself among the listed phases, one from Alexandria.", "The magnetic order is undecided, since a rougher run with opposed spins, which are slight within the atomic spheres, ended near or below parallel spins and wasn't followed up.", "It has no gap, as the valence and conduction bands overlap, by at least 0.09 eV. The crystal's carriers and moments are those of holes in its anions' p bands. A functional without exact exchange spreads such holes too far, and so can a hybrid on the same symmetric structure. A real crystal would probably trap them, on single anions or in bonds between two, and not be a magnetic metal."]}, "run_times": {"relaxation_and_ground_state": ["The learned potential PET-MAD, first guess at the structure, which DFT may not use (11 atoms): 11 s on 4 vCPUs (Intel Xeon).", "r²SCAN single point, 2 runs (11 atoms): 17 s (45 k-points, spin-polarised) and 22 s (144 k-points, light settings) on 4 vCPUs (Intel Xeon).", "r²SCAN single point, 11 runs: from 9 s (11 atoms, 160 k-points, spin-polarised, light settings) to 27 s (22 atoms, 80 k-points, spin-polarised, light settings) on 16 vCPUs (Intel Xeon), summing to 3.4 min.", "r²SCAN relaxation, 2 runs (11 atoms, 189 k-points, 5 steps): 16 s and 43 s (spin-polarised) on 16 vCPUs (Intel Xeon).", "r²SCAN single point with band energies, 4 runs (11 atoms, 432 k-points, spin-polarised): from 31 s (bands at 32 k-points) to 55 s (bands at 328 k-points) on 16 vCPUs (Intel Xeon), summing to 2.5 min.", "Together these used 1.9 vCPU-hours."]}}